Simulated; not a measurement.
{"formula": "CsFeTiSe3", "space_group": "P2_1/m", "property": "magnetic ground state among collinear orders", "method": {"name": "r²SCAN+rVV10", "program": "dft", "known_error": "On metals of V to Ni other than oxides and halides in our tests, it told rightly whether a magnet has a net moment or is an antiferromagnet in 82 of 96, made strong magnets' net moments 14% too large on average, and gave moments to 13 of 22 that have no magnetic order. Its competing phases and elements may have used any of our builds. Put on one zero, their energies agreed within 0.13 meV per atom in nine of ten, but about one magnetic run in fifty ended in another state."}, "notes": ["The moments are spins alone, and a site's is that within a sphere whose radius is about 0.4 of its atom's shortest bond.", "A label such as Se1 counts that element's sites, in the structure's order.", "Without a U, r²SCAN+rVV10 can turn an insulating sulfide or selenide with moments into a metal, as r²SCAN did GaV₄S₈ in our tests, though most such metals had no gap in HSE06 either.", "r²SCAN+rVV10 can give a metal moments that are too large, or that the real one lacks, and can choose the wrong order.", "r²SCAN puts the magnetic metals Cr, Fe and Co too low in energy beside many of their compounds, so this crystal's energy above the hull may be too high."], "caution": "Some of these results are doubtful; see the notes after them.", "structure": {"cell": {"a": 9.271, "b": 3.788, "c": 10.038, "beta": 118.02}, "sites": [["Cs", "2e", 0.0262, 0.25, 0.2544], ["Fe", "2e", 0.5211, 0.25, 0.5951], ["Ti", "2e", 0.4759, 0.25, 0.1405], ["Se", "2e", 0.33, 0.25, 0.8546], ["Se", "2e", 0.668, 0.25, 0.4417], ["Se", "2e", 0.7199, 0.25, 0.8571]], "relaxed_in": "r²SCAN+rVV10", "starting_structure": "a calculated one from the Alexandria database"}, "values": {"magnetic_order": "ferrimagnetic", "kind_of_order_is_decided_in_this_method": false, "net_moment_μB_per_formula_unit": 3.0, "magnetisation_T": 0.22, "site_moments_μB": {"Fe": 3.19, "Ti": -0.55, "Se1": 0.06, "Se2": 0.13, "Se3": 0.07}, "spin_polarisation_at_fermi_level_percent": -99, "whole_band_gap_of_the_insulating_spin_eV": 0.43, "list_of_orders": [{"order": "parallel spins on Fe with Ti opposed", "energy_meV_per_magnetic_atom": 0}, {"order": "spins opposed in none of the Fe–Fe pairs at 2.59 Å, none at 8.53 Å and half at 8.98 Å", "energy_meV_per_magnetic_atom": 0.1}, {"order": "spins opposed in none of the Fe–Fe pairs at 2.59 Å, none at 8.53 Å and all at 8.98 Å", "energy_meV_per_magnetic_atom": 0.2}, {"order": "spins opposed in none of the Fe–Fe pairs at 2.59 Å, all at 8.53 Å and all at 8.98 Å", "energy_meV_per_magnetic_atom": 46}, {"order": "spins opposed in all of the Fe–Fe pairs at 2.59 Å, none at 8.53 Å and none at 8.98 Å", "energy_meV_per_magnetic_atom": 117}]}, "ground_state": {"method": "r²SCAN+rVV10", "program": "dft", "energy_above_hull_meV_per_atom": 31}, "notes_on_the_results": {"notes": ["By their coarse meshes of k-points, the list's energies can be several meV off.", "The polarisation is averaged over about 0.1 eV, and is negative since it favours the minority spin.", "The magnetic order is undecided, since the lowest states are too close to rank with confidence. One of them has opposed spins and no net moment, and the values are for another. Spins are parallel out to 2.59 Å, and opposed in all of the Fe–Ti pairs at 3.25 Å and in none of the Ti–Ti pairs at 3.59 Å.", "This is the lowest state found from 12 collinear starts. The list's distances and energies, per Fe or Ti atom, are from rougher runs with fewer k-points, on the structure relaxed from parallel spins. With the full k-points, and relaxed only where that promised a gain, the best other state of short period whose large spins aren't parallel (spins opposed in none of the pairs at 2.59 Å, none at 8.53 Å and all at 8.98 Å) lies 0.3 meV per Fe or Ti atom higher. An order that turns over less often, as with two layers up and two down, or unevenly, as with one spin in four, lies closer to parallel spins, at +0.1 meV per Fe or Ti atom with the full k-points, but isn't counted as the best other state. The list leaves out further states, from +46 up.", "It is a half-metal, with its gap in the majority spin."]}}